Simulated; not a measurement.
{"fragment": "O3", "formula": "O3", "covered_by": "CH2CHCH2*, 3 in the cell, or 3.0 a nm²", "face": "Rh(111)", "about": "Part of a network of reactions for the thermal atomic layer deposition of Rh on itself. The slab was cut from the crystal at rev-vdW-DF2's lattice (a = 3.811 Å), and is 6.6 Å thick, with its lowest 50% of atoms held. In rev-vdW-DF2's tests of this slab with Cl, CO and an adatom, a finer k-mesh than the energies' moved an energy of adsorption by up to 0.01 eV (0.6%), a wider cell (where the site was the same) by 0.04 eV (2.1%), and more held layers by 0.06 eV (3.0%), where the percentages are of those energies' mean size. The clean slab has no moment in rev-vdW-DF2, but r²SCAN+rVV10 has a magnetic state that is 3 meV an atom lower, which isn't used.", "method": "Plane-wave PAW DFT in our DFT code. rev-vdW-DF2 made the structures and vibrations, from starts that learned potentials proposed, and r²SCAN+rVV10, optB88-vdW and RPBE are single points on those structures. optB88-vdW is close kin to rev-vdW-DF2, so their agreement shows little. RPBE has no dispersion, so it binds large fragments too weakly, to the slab and to each other. A star marks what is adsorbed. Energies are electronic, with no zero-point energy unless they say so. PET-MAD ran with D3 dispersion. The slab is Rh64, with its lowest 32 atoms held, in a cell of 1.01 nm² by 25 Å, with a dipole correction. Its k-mesh is 2×2 shifted for structures and 3×3 shifted for energies, which are extrapolated from a Gaussian smearing of 0.2 eV. Each energy had a search for lower electronic states. rev-vdW-DF2's also tested for a magnet, and the other methods have spin only where it found one. In a bond or a structure the slab's atoms are marked (s) and the layer's (l), and z is from the slab's highest atom under the layer alone. Atoms count as bonded within 1.22 times the sum of their covalent radii plus 0.1 Å, and hollows of different stacking aren't told apart. Wavenumbers are with the slab held still, so by the reduced mass the stretch of a bond to one of its atoms is too low, by up to about half where that atom is much the lighter. The layer is held still too, so the stretch of a heavy atom's bond to one of its light atoms can be several times too low. The layer's copies are spectators, and whatever the equation names is added to them. Every structure has that same count, which stay whole on the slab but are arranged anew, and its energy is taken against the layer alone, as its own search arranged it, which needn't be the lowest way. What is added can squeeze the spectators into the rest of a small cell, which can cost more than on a wide face at this coverage. Only a metal atom that is added, bare or in a complex, may bond to spectators, and not if one of its ligands is their like. Any other bond to one counts as another species, and so as another step. Whether such a layer would form, or last at a process's temperature, isn't tested here.", "the_layer_alone_in_rev-vdW-DF2": {"copies_by_their_bonds": {"C to 1 Rh (×3)": 3}}, "known_errors": ["Against 9 binding energies of H, O and small molecules on Ru, Rh and Ir, derived from measurements, the mean absolute error was 0.33 eV (29% of the mean size) in rev-vdW-DF2, 0.49 (43%) in r²SCAN+rVV10, 0.33 (29%) in optB88-vdW and 0.29 (25%) in RPBE. In rev-vdW-DF2, all of them were too strong. RPBE's error is mostly that of NH₃ and two alkanes, which it binds too weakly or not at all. In rev-vdW-DF2, 7 differences between them of over 0.2 eV (0.61 on average) were 25% off, and 100% had the right sign. So rev-vdW-DF2 missed our pass mark (0.2 eV and 25%, with differences under 50% off and 85% right in sign). Trends between faces are barely tested. No measured case had a halogen, a precursor or a large ligand, or was on Mo or a compound.", "That check is of clean faces. Among spectators only two values were checked, water's binding among O on Ru and CO's barrier to burning among O on Rh (with 0.44 of a layer, against the measured 0.5), and the mean absolute error was 0.18 eV (20% of the mean size) in rev-vdW-DF2, 0.33 (37%) in r²SCAN+rVV10, 0.18 (21%) in optB88-vdW and 0.27 (30%) in RPBE. These are too few for a pass.", "A lower arrangement may exist. A fragment that is no step's reactant has seldom had such a start.", "Of 161 random states and tops on covered faces, a search twice as long from another seed found one lower by over 0.1 eV for 29 (18%), by 1.12 eV at most, and only a higher one for 25. It found one for 1 of the 2 that had none.", "In 14 random cases with no spin in the narrower cells, VASP's r²SCAN+rVV10 gave the saddles' heights over their two ends within 0.008 eV of this program's on average (1.0% of their mean size), and 0.04 eV at worst."], "search": "The learned potential PET-MAD relaxed 56 starts, and then 32 changes to the lowest. The starts brought the free molecule down onto the layer or into a hole in it, or took its poses from the clean face, so a lower form may lie behind a barrier. Some were set aside, as it broke up (35 starts). Another learned potential relaxed the lowest again. DFT relaxed 5 of the proposed structures.", "reaction": "O3(g) → O3*", "its_energy_eV": {"covered": {"rev-vdW-DF2": -0.86, "r²SCAN+rVV10": -0.91, "optB88-vdW": -0.99, "RPBE": -0.37, "range": "0.62 eV, 79% of their mean size (0.13 eV without RPBE)", "signs": "agree"}}, "entrance": "PET-MAD pressed the molecule through the layer onto the slab and lifted it off in several ways, and DFT relaxed only the highest point of the lowest one or two, with the height of its centre held and springs that keep its bonds from stretching far, which can raise it. A point whose layer then moved by over 0.8 Å is passed over, so the easiest way in may be lower. It lay 4.4 Å from the slab, and at -0.73 eV against the free molecule in rev-vdW-DF2. So no clear barrier over the gas was seen, but the potential may hide one further in.", "in_rev-vdW-DF2": {"bonded": "it lies clear of the slab", "bonds_to_the_slab_Å": "none, and the nearest contact is 3.61 Å", "own_bonds_Å": {"O1–O2": 1.31, "O2–O3": 1.34}, "bader_charge_e": -0.52, "bader_charges_e": {"O1": -0.27, "O2": 0.12, "O3": -0.36}, "work_function_eV": {"the_layer_alone": 4.13, "with_it": 5.22}, "moment_of_the_cell_μB": 0.57, "wavenumbers_cm-1": "48 55 71 88 98 142 630 859 1031", "to_the_nearest_spectators_Å": ["O3–H(l) 2.17", "O3–H(l) 2.24", "O3–H(l) 2.35"], "structure_Å": "O1 0.00 0.00 4.19; O2 -1.29 -0.22 4.29; O3 -1.91 -0.52 3.14; H(l) -0.74 -2.07 2.16; H(l) -0.62 1.00 2.12; H(l) -3.93 0.24 2.22"}, "notes": ["On the clean face it relaxed to O2* + O*."], "doubts": ["Some of these results are doubtful; see the notes after them."], "notes_on_the_results": {"doubts": ["O3* has a moment, but r²SCAN+rVV10 would make the whole slab a magnet. So that method ran without spin, and its energy includes rev-vdW-DF2's change with spin, of -0.07 eV.", "O3* has no bond to the surface, but a Bader charge of -0.52 e in rev-vdW-DF2. The energy of such a transfer of charge depends on the cell's area, and these functionals tend to overstate it.", "In rev-vdW-DF2 4 of 5 starts of O3* didn't stay as they were. The lowest of those became O2* + O*, 4.34 eV below the given state, which may be short-lived.", "On PET-MAD 35 of 56 starts of O3* broke up, so it may split where it reaches the slab, as most of those starts put it in a ready hole in the layer. Its state is only the lowest that stayed whole."]}, "run_times": ["a search for a fragment's layers with the learned potential PET-MAD (136 atoms): 3,012 s on 16 vCPUs (AMD EPYC).", "anneals by molecular dynamics, and relaxations with a learned potential, and not DFT (88 atoms): 107 s on one shared H100.", "relaxations with a learned potential, and not DFT, 2 runs (88 to 91 atoms): 1 to 4 s each on one shared H100.", "rev-vdW-DF2 relaxation of a slab in our DFT code, 14 runs (88 to 91 atoms): 83 to 2,291 s each on 16 vCPUs (AMD EPYC, Intel Xeon).", "rev-vdW-DF2 single point on a slab in our DFT code, with a search for lower electronic states, 9 runs (88 to 91 atoms): 24 to 1,751 s each on 16 vCPUs (AMD EPYC, Intel Xeon).", "a search for a fragment's poses with the learned potential PET-MAD (67 atoms): 278 s on 16 vCPUs (AMD EPYC).", "a search for a fragment's poses among spectators with the learned potential PET-MAD (91 atoms): 715 s on 16 vCPUs (AMD EPYC).", "r²SCAN+rVV10 single point on a slab in our DFT code, with a search for lower electronic states, 4 runs (88 to 91 atoms): 127 to 456 s each on 16 vCPUs (AMD EPYC, Intel Xeon).", "optB88-vdW single point on a slab in our DFT code, with a search for lower electronic states, 4 runs (88 to 91 atoms): 55 to 857 s each on 16 vCPUs (AMD EPYC, Intel Xeon).", "RPBE single point on a slab in our DFT code, with a search for lower electronic states, 4 runs (88 to 91 atoms): 41 to 310 s each on 16 vCPUs (AMD EPYC).", "rev-vdW-DF2 relaxation with a molecule's height held in our DFT code, with the learned potential PET-MAD choosing the steps, 2 runs (91 atoms): 160 to 289 s each on 16 vCPUs (AMD EPYC, Intel Xeon).", "rev-vdW-DF2 force constants of an adsorbate by finite differences in our DFT code (91 atoms): 1,600 s on 16 vCPUs (Intel Xeon)."]}